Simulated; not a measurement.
{"formula": "Fe3Pt13", "space_group": "Amm2", "property": "Bader charges", "method": {"name": "r²SCAN, with Bader's analysis of the density", "program": "our DFT code", "known_error": "In our tests on over 100 crystals, our DFT code's and VASP's mean charges of an element differed by 0.01 e in the median, and by about 0.3 e at most, in perchlorates, where our DFT code's match a calculation with all the electrons."}, "notes": ["Sites are numbered by element in the order of the structure's list, and are given only where an element's atoms differ by 0.05 e or more.", "A Bader charge is not an oxidation state: in a salt it's usually smaller, and in an alloy it also counts how the atoms share the space.", "Our own script averages the atoms' charges, and gives any maximum of the density on a bond between two like atoms of a non-metal or metalloid to those atoms.", "Electrons between the atoms, as in an electride, count as an atom's unless the density has a maximum there.", "The values leave out spin–orbit coupling.", "The remaining notes are on the crystal's structure and ground state.", "r²SCAN puts the magnetic metals Cr, Fe and Co too low in energy beside many of their compounds, so one that has been made can seem unstable, most of all where that element is among its competing phases.", "r²SCAN can give a metal moments that are too large, or that the real one lacks, and can choose the wrong order."], "values": {"mean_charges_e": {"Fe": 0.9, "Pt": -0.21}, "charges_of_unlike_sites_e": {"Pt1": -0.2, "Pt2": -0.34, "Pt3": -0.21, "Pt4": -0.16, "Pt5": -0.23, "Pt6": -0.18, "Pt7": -0.2}, "mean_basin_volumes_Å3": {"Fe": 10.0, "Pt": 16.1}}, "structure": {"cell": {"a": 5.512, "b": 9.117, "c": 9.503}, "sites": [["Fe", "2a", 0, 0, 0], ["Fe", "4c", 0.2467, 0, 0.2535], ["Pt", "2a", 0, 0, 0.4978], ["Pt", "2b", 0.5, 0, 0.014], ["Pt", "2b", 0.5, 0, 0.4958], ["Pt", "4c", 0.249, 0, 0.757], ["Pt", "4d", 0, 0.2441, 0.3355], ["Pt", "4e", 0.5, 0.2428, 0.3344], ["Pt", "8f", 0.2467, 0.2399, 0.0859]], "relaxed_in": "r²SCAN", "starting_structure": "a calculated one from the Alexandria database"}, "ground_state": {"method": "r²SCAN", "program": "our DFT code", "energy_above_hull_meV_per_atom": 96, "magnetic_order": "ferromagnetic"}, "run_times": {"this_property": ["Our DFT code, r²SCAN single point with Bader charges (16 atoms, 360 k-points, spin-polarised): 2.4 min on 16 vCPUs (AMD EPYC)."]}}